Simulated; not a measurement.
{"formula": "K2AgSn3S8", "space_group": "R3m", "property": "band gap", "method": {"name": "HSE06, without phonons or spin–orbit coupling", "program": "dft", "known_error": "In our tests HSE06 left no gap in two magnets that are measured to have one of about 1 eV or more."}, "notes": ["The calculation keeps the crystal's symmetry, so it could miss a gap that needs orbitals or charges to order, or atoms to pair.", "The remaining notes are on the crystal's structure and ground state.", "r²SCAN+rVV10 can give a metal moments that are too large, or that the real one lacks, and can choose the wrong order."], "caution": "The crystal's structure or ground state is in some doubt; see the notes after the results.", "structure": {"cell": {"a": 7.436, "c": 23.727}, "sites": [["K", "3a", 0, 0, 0], ["K", "3a", 0, 0, 0.3511], ["Ag", "3a", 0, 0, 0.5026], ["Sn", "9b", 0.164, 0.836, 0.8324], ["S", "3a", 0, 0, 0.2257], ["S", "3a", 0, 0, 0.7683], ["S", "9b", 0.1612, 0.8388, 0.1062], ["S", "9b", 0.1721, 0.8279, 0.5603]], "relaxed_in": "r²SCAN+rVV10", "starting_structure": "a calculated one from the Alexandria database"}, "values": {"band_gap_eV": 0.0, "sizes_of_the_largest_moments_within_atomic_spheres_μB": {"Ag": 0.23, "S": 0.12}}, "ground_state": {"method": "r²SCAN+rVV10", "program": "dft", "energy_above_hull_meV_per_atom": 51, "band_gap_eV": 0.0, "band_gap_with_spin_orbit_eV": 0.0, "magnetic_order": "antiferromagnetic", "kind_of_order_is_decided_in_this_method": false}, "notes_on_the_results": {"notes": ["The remaining notes are on the crystal's structure and ground state.", "The magnetic order is undecided, since the lowest states are too close to rank with confidence. The spins lie 7.4 Å or more apart and hardly couple, so they would be paramagnetic at all but the lowest temperatures.", "The Ag ions lie on a symmetry axis and, by a rough count from the net moment, may have their d level partly filled. Uniform strains that split it led to no clearly lower state, but no run started from a Jahn–Teller distortion that alternates from ion to ion. So r²SCAN+rVV10 could have missed a gap that needs such a distortion, or an order of the orbitals or charges.", "The ground state's Fermi level lies about 0.3 eV below a gap of about 0.6 eV, with 2 holes between them for every 28 atoms."]}, "run_times": {"this_property": ["HSE06 single point with band energies (28 atoms, 25 k-points, bands at 6 k-points, spin-polarised): 3.5 min on 32 vCPUs (Intel Xeon).", "PBEsol+U single point (28 atoms, 4 k-points, spin-polarised): 13 s on 4 vCPUs (Intel Xeon).", "HSE06 single point (28 atoms, 25 k-points, spin-polarised): 97 s on 32 vCPUs (Intel Xeon).", "Together these used 2.8 vCPU-hours."]}}